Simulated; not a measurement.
{"formula": "Ca4LaO(BO3)3", "space_group": "Cm", "property": "the elastic constants, and the bulk, shear and Young's moduli, in a hybrid", "method": {"name": "small strains in a hybrid, starting from the crystal as relaxed in PBE0", "program": "dft", "run_in": "PBE0", "as_run": ["The DFT code strained the relaxed crystal in PBE0. Its stresses are corrected for a coarse k-mesh by runs of r²SCAN."], "in_general": "The crystal is strained slightly along each independent direction, in the hybrid that relaxed it and its own magnetic order. Each cell's atoms are relaxed on a coarse k-mesh, and r²SCAN's change of stress on a fine one corrects for that, except in a magnetic or correlated insulator, or where a strain nearly closes r²SCAN's gap. The moduli are Hill's means at 0 K. The DFT code relaxes the crystal and each strained cell's atoms, and gives the stresses. Our own scripts combine them and fit the constants."}, "notes": ["The DFT code strained the relaxed crystal in PBE0. Its stresses are corrected for a coarse k-mesh by runs of r²SCAN."], "values": {"bulk_modulus_in_GPa": 99, "shear_modulus_in_GPa": 42, "Young's_modulus_in_GPa": 110}, "structure": {"cell": {"a": 8.154, "b": 16.072, "c": 3.632, "beta": 101.46}, "sites": [["Ca", "4b", 0, 0.1142, 0], ["Ca", "4b", 0.1283, 0.3191, 0.3389], ["La", "2a", 0.3538, 0, 0.6678], ["B", "2a", 0.7405, 0, 0.3766], ["B", "4b", 0.3115, 0.1961, 0.7561], ["O", "2a", 0.1753, 0, 0.0847], ["O", "2a", 0.568, 0, 0.2823], ["O", "4b", 0.1592, 0.1691, 0.5584], ["O", "4b", 0.3207, 0.2711, 0.9392], ["O", "4b", 0.3252, 0.4256, 0.4235], ["O", "4b", 0.4534, 0.1485, 0.7646]], "relaxed_in": "PBE0", "starting_structure": "a measured one from the Crystallography Open Database"}, "notes_on_the_results": {"notes": ["Elastic constants in GPa (atoms relaxed under strains of about 1%, x along a and y in the plane of a and b): C₁₁ = 159, C₁₂ = 65.0, C₁₃ = 79.0, C₂₂ = 162, C₂₃ = 63.9, C₃₃ = 160, C₄₄ = 34.4, C₅₅ = 41.6, C₆₆ = 45.0, C₁₅ = 0.2, C₂₅ = 2.9, C₃₅ = 5.8, C₄₆ = 7.3.", "A polycrystal, by Hill's mean: bulk modulus 99.5 GPa, shear modulus 41.7 GPa, Young's modulus 110 GPa, Poisson's ratio 0.32.", "Held at the hybrid's lattice and not its own, and with its atoms relaxed, r²SCAN gives a bulk modulus of 101 GPa and a shear modulus of 41.2 GPa."]}, "run_times": {"this_calculation": ["r²SCAN relaxation in a fixed cell for the elastic constants, 9 runs (18 atoms, 81 k-points): from 12 s (6 steps) to 28 s (7 steps) on 16 vCPUs, summing to 3.0 min.", "PBE0 relaxation in a fixed cell for the elastic constants, 8 runs (18 atoms, 15 k-points): from 16 s (5 steps) to 54 s (6 steps) on 16 vCPUs, summing to 4.1 min.", "r²SCAN single point for the elastic constants, 12 runs (18 atoms): from 13 s (15 k-points) to 36 s (81 k-points) on 4 vCPUs (Intel Xeon), summing to 4.0 min.", "r²SCAN single point for the elastic constants, 4 runs (18 atoms, 81 k-points): 7 to 34 s each on 16 vCPUs, summing to 63 s.", "Together these used 2.4 vCPU-hours."]}}